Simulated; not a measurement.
{"formula": "BaFeN2", "space_group": "C2/c", "property": "relaxed structure and formation energy", "method": {"name": "r²SCAN", "program": "dft", "known_error": "On magnetic metals in our tests, it missed measured formation enthalpies by 0.08 eV per atom and volumes by 2% on average. Its competing phases and elements may have used any of our builds. Put on one zero, their energies agreed within 0.13 meV per atom in nine of ten, but about one magnetic run in fifty ended in another state."}, "notes": ["A learned potential took the relaxation's first steps, and DFT finished it. No distortion of lower symmetry was looked for, except any that an order of spins or orbitals brings, so the crystal may be unstable against one.", "In our tests the cohesive energies of 22 transition metals missed by 0.4 eV per atom on average, and a compound carries its elements' errors in proportion.", "The formation energy is relative to bcc Ba, ferromagnetic bcc Fe and N₂ molecules.", "r²SCAN can give a metal moments that are too large, or that the real one lacks, and can choose the wrong order."], "caution": "Some of these results are doubtful; see the notes after them.", "structure": {"cell": {"a": 6.168, "b": 9.686, "c": 4.656, "beta": 109.96}, "sites": [["Ba", "4e", 0, 0.1497, 0.25], ["Fe", "4e", 0, 0.5069, 0.25], ["N", "8f", 0.1937, 0.4127, 0.1003]], "relaxed_in": "r²SCAN", "before_relaxation": {"source": "a calculated one from the Alexandria database", "space_group": "C2/c", "cell": {"a": 6.076, "b": 10.011, "c": 4.571, "beta": 109.99}, "sites": [["Ba", "4e", 0, 0.1548, 0.25], ["Fe", "4e", 0, 0.5042, 0.25], ["N", "8f", 0.183, 0.404, 0.0935]]}}, "values": {"formation_energy_eV_per_atom": -0.536, "energy_above_hull_meV_per_atom": 43, "cohesive_energy_eV_per_atom": 4.61, "band_gap_eV": 0.0, "states_at_fermi_level_per_eV_per_atom": null, "unenhanced_sommerfeld_coefficient_mJ_per_K2_per_mol_of_atoms": null, "density_g_per_cm3": 5.62, "volume_Å3_per_atom": 16.34, "magnetic_order": "antiferromagnetic", "kind_of_order_is_decided_in_this_method": true, "net_moment_μB_per_formula_unit": 0.0, "dimensions_of_bonding": 3, "is_polar": false, "nearest_neighbours_Å": {"Fe–N": 1.82, "Ba–N": 2.9}, "neighbours": {"Ba": "8 N at 2.90 to 3.03 Å", "Fe": "4 N (2 at 1.82 and 2 at 1.83 Å) and 2 Fe at 2.33 Å [FeN₄ tetrahedron, angles 101 to 130°]", "N": "2 Fe at 1.82 and 1.83 Å (79° apart) and 4 Ba at 2.90 to 3.03 Å"}, "shortest_distances_of_other_pairs_Å": {"Ba–Fe": 3.38, "Ba–Ba": 3.72}, "lowest_mixture_of_other_formulas": [{"formula": "Ba2Fe2N3", "space_group": "Cmce", "share_of_atoms": 0.583, "formation_energy_eV_per_atom": -0.575, "structure_is_from": "Alexandria"}, {"formula": "BaFeN3", "space_group": "Cmcm", "share_of_atoms": 0.417, "formation_energy_eV_per_atom": -0.54, "structure_is_from": "Alexandria"}], "energy_above_that_mixture_meV_per_atom": 25}, "notes_on_the_results": {"notes": ["The hull is built from a list of measured and predicted phases of these elements, in the same method. Most of those were relaxed by a learned potential and then loosely by DFT, which in a few left the potential's cell as it was. Where a further search of such a phase's structure and magnetic order ended lower and lowers the hull, that result counts.", "Through its 8 N, Ba shares faces with 2 Ba, edges with 6 Ba and 5 Fe, and corners with 4 Ba and 6 Fe. Through its 4 N, Fe shares edges with 5 Ba and 2 Fe, and corners with 6 Ba.", "The crystal lies 43 meV per atom above another structure of this formula, one built by analogy with a form of BaMnN₂, in space group Cmce. That structure has a formation energy of −0.579 eV per atom and 15.8 Å³ per atom, and is listed with 16 atoms in its primitive cell. On its own mesh of k-points, that structure's gap is 0.5 eV in r²SCAN (a full calculation may find another magnetic order, and a gap that differs by about 1 eV).", "The relaxed crystal is itself among the listed phases, one from Alexandria.", "It has no gap, as the valence and conduction bands overlap, by at least 0.21 eV.", "Without a U, r²SCAN may turn an insulating nitride with moments into a metal: in our tests HSE06 opened a gap of over 0.3 eV in 12 of 40 such metals.", "No value is given for the states at the Fermi level or the Sommerfeld coefficient, since the states vary too steeply with energy there for an average to describe them."]}, "run_times": {"relaxation_and_ground_state": ["The learned potential PET-OMat, first guess at the structure, which DFT may not use (8 atoms): 9 s on 4 vCPUs (AMD EPYC).", "r²SCAN single point, 3 runs (8 atoms): from 7 s (80 k-points, spin-polarised) to 37 s (392 k-points, light settings) on 4 vCPUs (Intel Xeon), summing to 54 s.", "r²SCAN single point, 34 runs (spin-polarised): from 7 s (8 atoms, 384 k-points, light settings) to 60 s (16 atoms, 400 k-points) on 16 vCPUs (Intel Xeon), summing to 14 min.", "r²SCAN relaxation, 8 runs (spin-polarised): from 15 s (8 atoms, 288 k-points, 6 steps) to 69 s (16 atoms, 144 k-points, 9 steps) on 16 vCPUs (Intel Xeon), summing to 6.2 min.", "r²SCAN single point with band energies, 2 runs (16 atoms, 400 k-points, spin-polarised): 44 s (bands at 39 k-points) and 99 s (bands at 286 k-points) on 16 vCPUs (Intel Xeon).", "Together these used 6.1 vCPU-hours."]}}